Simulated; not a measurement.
{"material": "amorphous Si₆₄N₁₆H₁₅O₅ at 2.135 g/cm³", "family": "covalent amorphous films", "design": {"base": "Si", "second": "N", "second_percent": 16, "third": "O", "third_percent": 5, "fourth": "H", "fourth_percent": 15, "packing": 88}, "nominal_atomic_percent": {"H": 15.0, "N": 16.0, "O": 5.0, "Si": 64.0}, "method": "One cell of this glass, which learned potentials quenched from the melt and DFT then relaxed. One cell's values scatter about the glass's. Springs hindered gas molecules from forming while it was hot, and O from bonding to C or H. The density is an input. So fast a quench leaves far more dangling bonds than a real film has, and the composition may really crystallise or unmix. VASP then calculated the cells in r²SCAN+rVV10 at one k-point, without spin. A cell counts as relaxed if no force is over 0.15 eV/Å. A learned potential proposes how the ions follow a strain or a field, and directions in which it slides are pinned. That can leave one cell's modulus a fifth too high. The moduli are Voigt's averages, an upper bound. Neighbours are counted within 0.4 Å of the sum of their covalent radii but not across four-membered rings, and their means are over the atoms other than hydrogen. The mean bond length averages each kind of bond's median, and leaves out bonds to hydrogen. The formation energy is from the elements' crystals and molecules, whose runs had their own cutoff and k-meshes, with no correction. The electrons' responses are plain r²SCAN's. The spectrum is of independent electrons on a finer mesh, with the empty bands raised by HSE06's shift. The index is at 633 nm, from ε∞ in a finite field, with that spectrum's dispersion. A defect's absorption can pull a cell's index below √ε∞.", "check_against_measurements": {"summary": "Against measurements on deposited films, at their measured densities, this method's mean error, and its root-mean-square error in a change, were: Young's modulus 15% high and 31% (9 cases, and 4 with no value); index 31% high and 76% (10 cases, and 7 with no value); dielectric constant κ 4% low and 23% (13 cases, and 1 with no value). Over amorphous materials of all sorts, they were 1% high and 2% for 50 bond lengths, and 1% high and 13% for 53 coordination numbers. The index did no better than predicting no change. No formation energy or thermal conductivity was compared.", "properties": {"Young's modulus": {"bar": "missed, with an error in a change of 31%, against a bar of 22% and 143% for predicting no change", "least_change_taken_as_resolved": "37%"}, "dielectric constant κ": {"bar": "missed, with an error in a change of 23%, against a bar of 15% and 40% for predicting no change", "least_change_taken_as_resolved": "27%"}, "mean bond length": {"bar": "missed, with an error in a change of 2.7% among films, against a bar of 2% and 22% for predicting no change", "least_change_taken_as_resolved": "4%"}, "mean coordination number": {"bar": "missed, with an error in a change of 13% (15% among films), against a bar of 10% and 69% for predicting no change", "least_change_taken_as_resolved": "17%"}}, "failed": {"refractive index": "an error in a change of 76%, against a bar of 3.5% and 18% for predicting no change"}}, "atoms_in_the_cell": {"H": 17, "N": 17, "O": 5, "Si": 70}, "density_g_per_cm3": 2.135, "youngs_modulus_gpa": 88.117, "mean_coordination": 3.652, "mean_bond_length_angstrom": 2.122, "formation_energy_ev_per_atom": -0.286, "pressure_gpa": -0.52, "static_dielectric_constant": 12.702, "refractive_index": 3.23, "bulk_modulus_gpa": 60.041, "shear_modulus_gpa": 35.095, "electronic_dielectric_constant": 10.345, "hse06_gap_between_levels_at_gamma_ev": 0.675, "failures": [], "structure_from_the_learned_potential": {"cubic_cell_side_angstrom": 12.141, "positions_angstrom": {"H": [[6.422, 9.835, 1.405], [7.83, 7.244, 4.003], [11.641, 5.556, 3.357], [0.728, 9.675, 9.681], [5.624, 4.783, 6.355], [4.825, 10.18, 11.832], [10.079, 8.014, 12.123], [7.925, 7.948, 11.969], [11.457, 4.301, 6.992], [1.561, 3.441, 2.542], [9.626, 3.298, 8.239], [4.359, 10.279, 9.425], [4.218, 4.717, 10.206], [0.48, 0.276, 5.771], [8.754, 7.709, 1.946], [10.945, 11.71, 10.935], [12.135, 5.114, 1.135]], "N": [[8.288, 7.875, 9.326], [10.722, 1.515, 4.478], [8.198, 7.716, 6.534], [8.484, 5.283, 10.573], [9.569, 5.891, 7.979], [6.744, 5.478, 8.84], [10.875, 6.487, 5.572], [8.761, 10.196, 7.955], [6.174, 9.076, 7.894], [10.759, 8.567, 6.965], [9.969, 11.258, 3.006], [6.74, 11.484, 9.274], [8.845, 10.23, 10.767], [5.716, 8.206, 5.25], [10.337, 11.115, 5.78], [8.085, 9.81, 4.646], [10.924, 8.951, 4.186]], "O": [[11.827, 1.359, 9.54], [10.799, 1.284, 7.159], [11.274, 11.118, 8.262], [9.324, 0.407, 9.224], [6.333, 9.204, 10.581]], "Si": [[8.443, 11.175, 9.345], [2.008, 11.801, 3.469], [1.996, 9.031, 0.168], [1.589, 1.773, 12.002], [3.581, 5.39, 0.993], [10.663, 5.316, 1.213], [7.991, 3.029, 5.475], [3.539, 10.827, 12.139], [5.151, 8.053, 6.916], [6.884, 4.573, 10.362], [5.123, 2.168, 11.938], [3.3, 11.371, 7.112], [2.511, 9.517, 4.176], [8.722, 2.436, 0.003], [7.461, 8.219, 5.037], [11.025, 10.812, 1.648], [11.168, 0.491, 5.766], [9.744, 4.433, 11.407], [5.276, 3.275, 5.633], [10.43, 10.447, 11.511], [0.736, 2.589, 9.939], [5.785, 10.035, 9.284], [6.026, 2.663, 3.398], [6.146, 0.934, 8.871], [11.718, 5.165, 4.796], [2.019, 5.452, 4.99], [2.551, 2.91, 8.272], [2.545, 7.046, 9.178], [7.003, 2.232, 10.561], [1.728, 8.272, 2.377], [7.858, 8.741, 7.881], [3.878, 11.685, 2.121], [10.836, 0.53, 8.596], [6.807, 11.018, 4.33], [10.526, 1.901, 1.403], [5.631, 4.5, 0.205], [3.762, 0.909, 8.758], [10.543, 4.464, 8.148], [7.576, 1.085, 4.055], [11.69, 4.592, 10.111], [2.966, 8.771, 7.481], [3.577, 4.952, 8.863], [0.599, 6.696, 10.426], [5.452, 5.756, 7.729], [2.887, 3.209, 5.913], [9.602, 3.814, 2.537], [5.172, 11.971, 5.787], [3.426, 0.734, 11.044], [10.328, 10.198, 7.258], [6.563, 1.588, 6.683], [10.109, 7.506, 1.375], [1.771, 7.865, 5.712], [2.697, 6.953, 11.525], [11.616, 8.754, 2.585], [8.33, 6.186, 9.134], [7.385, 3.606, 1.672], [9.784, 10.248, 4.392], [7.9, 8.757, 10.767], [0.378, 0.541, 1.53], [2.553, 3.259, 1.43], [2.983, 0.796, 5.276], [11.614, 8.09, 5.52], [5.574, 10.149, 2.588], [10.247, 3.208, 4.704], [0.112, 9.007, 10.863], [9.704, 0.823, 3.196], [9.81, 7.071, 6.784], [4.596, 8.408, 3.881], [4.386, 1.82, 1.971], [3.173, 6.499, 3.078]]}}, "structure_relaxed_by_dft": {"cubic_cell_side_angstrom": 12.141, "positions_angstrom": {"H": [[6.454, 9.861, 1.414], [7.841, 7.215, 3.993], [11.65, 5.677, 3.327], [0.715, 9.621, 9.614], [5.629, 4.833, 6.396], [4.821, 10.128, 11.856], [10.081, 8.048, 12.121], [7.896, 7.959, 11.976], [11.378, 4.216, 6.985], [1.58, 3.426, 2.59], [9.551, 3.297, 8.284], [4.328, 10.297, 9.376], [4.243, 4.648, 10.229], [0.498, 0.257, 5.797], [8.696, 7.745, 1.929], [10.967, 11.726, 10.952], [12.13, 5.203, 1.134]], "N": [[8.27, 7.885, 9.33], [10.747, 1.513, 4.46], [8.187, 7.712, 6.534], [8.488, 5.289, 10.579], [9.559, 5.887, 7.991], [6.741, 5.484, 8.852], [10.86, 6.479, 5.583], [8.757, 10.201, 7.964], [6.167, 9.094, 7.877], [10.747, 8.573, 6.964], [10.015, 11.252, 2.999], [6.735, 11.511, 9.247], [8.846, 10.244, 10.768], [5.719, 8.215, 5.246], [10.339, 11.12, 5.777], [8.102, 9.798, 4.63], [10.94, 8.942, 4.196]], "O": [[11.824, 1.373, 9.539], [10.805, 1.288, 7.152], [11.273, 11.124, 8.262], [9.331, 0.417, 9.226], [6.326, 9.244, 10.555]], "Si": [[8.435, 11.197, 9.342], [2.014, 11.823, 3.487], [2.0, 9.028, 0.149], [1.62, 1.769, 12.033], [3.603, 5.374, 1.012], [10.643, 5.328, 1.199], [7.975, 2.956, 5.444], [3.544, 10.82, 12.134], [5.156, 8.051, 6.915], [6.892, 4.569, 10.374], [5.16, 2.115, 11.967], [3.288, 11.376, 7.097], [2.488, 9.506, 4.144], [8.764, 2.415, 12.11], [7.473, 8.207, 5.025], [11.053, 10.785, 1.634], [11.182, 0.493, 5.759], [9.755, 4.437, 11.403], [5.226, 3.24, 5.653], [10.438, 10.45, 11.499], [0.741, 2.582, 9.967], [5.77, 10.072, 9.256], [6.064, 2.677, 3.407], [6.129, 0.976, 8.877], [11.689, 5.189, 4.739], [1.982, 5.437, 4.942], [2.548, 2.897, 8.304], [2.535, 7.013, 9.192], [7.022, 2.209, 10.584], [1.695, 8.272, 2.353], [7.852, 8.746, 7.877], [3.881, 11.691, 2.116], [10.839, 0.54, 8.593], [6.842, 11.034, 4.34], [10.572, 1.913, 1.372], [5.624, 4.464, 0.201], [3.763, 0.908, 8.772], [10.504, 4.436, 8.16], [7.595, 1.077, 3.96], [11.693, 4.586, 10.109], [2.936, 8.728, 7.48], [3.588, 4.919, 8.899], [0.595, 6.682, 10.45], [5.45, 5.749, 7.747], [2.86, 3.247, 5.94], [9.604, 3.824, 2.526], [5.209, 11.964, 5.838], [3.44, 0.732, 11.05], [10.317, 10.208, 7.257], [6.492, 1.63, 6.721], [10.054, 7.514, 1.37], [1.757, 7.833, 5.689], [2.697, 6.925, 11.533], [11.589, 8.723, 2.579], [8.325, 6.197, 9.146], [7.415, 3.566, 1.664], [9.8, 10.245, 4.388], [7.881, 8.775, 10.771], [0.43, 0.499, 1.542], [2.57, 3.249, 1.473], [3.017, 0.813, 5.299], [11.61, 8.075, 5.53], [5.6, 10.181, 2.596], [10.257, 3.201, 4.703], [0.116, 9.003, 10.84], [9.735, 0.828, 3.157], [9.8, 7.063, 6.795], [4.595, 8.446, 3.872], [4.423, 1.819, 2.007], [3.163, 6.523, 3.066]]}}, "run_times": ["melt and quenches on learned NEPs in LAMMPS, and an anneal on PET-MAD-S 1.6, 6 runs (109 to 114 atoms): 4,905 to 5,211 s each on 4 vCPUs (AMD EPYC).", "r²SCAN+rVV10 relaxation in VASP, 6 runs (109 to 114 atoms): 392 to 1,427 s each on 16 vCPUs (AMD EPYC, Intel Xeon).", "r²SCAN response to a field in VASP, with no result: 109 s on 16 vCPUs (AMD EPYC).", "r²SCAN+rVV10 elastic constants in VASP, 6 runs (109 to 114 atoms): 1,155 to 1,651 s each on 16 vCPUs (AMD EPYC).", "HSE06 levels in VASP, 4 runs (109 to 114 atoms): 143 to 200 s each on 16 vCPUs (AMD EPYC, Intel Xeon).", "r²SCAN optical spectrum in VASP, 4 runs (109 to 114 atoms): 626 to 834 s each on 16 vCPUs (AMD EPYC, Intel Xeon).", "r²SCAN response to a field in VASP, 3 runs (109 to 114 atoms): 1,521 to 2,798 s each on 16 vCPUs (AMD EPYC, Intel Xeon).", "r²SCAN+rVV10 force constants in VASP, 3 runs (109 to 114 atoms): 735 to 1,147 s each on 16 vCPUs (AMD EPYC, Intel Xeon)."]}